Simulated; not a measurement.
{"formula": "RbLiPbS2", "space_group": "C2/m", "property": "electric field gradients and quadrupole couplings", "method": {"name": "r²SCAN+rVV10", "program": "dft", "known_error": "In our tests on 74 crystals, 83 quadrupole couplings of various elements lay typically 10% from the measured ones, and within 25% four times in five, though small ones can be far off."}, "notes": ["The gradients are for atoms at rest. Vzz is the tensor's principal value of largest size. A coupling is the size of eQVzz/h, for the isotope's tabulated quadrupole moment Q (Stone, IAEA, INDC(NDS)-0833, 2021). A site's number counts its element's sites in the structure's order.", "Spin–orbit coupling is left out, which can move the gradients at and beside Pb. In our tests it moved some heavy elements' by next to nothing, and Bi's in Bi₂Se₃ by over half.", "We haven't compared a gradient at Pb with measurement, so the known error doesn't cover it.", "The remaining notes are on the crystal's structure and ground state.", "The gap in r²SCAN+rVV10 is typically 20 to 30% too narrow, by our tests.", "With spin–orbit coupling a gap in r²SCAN+rVV10 is usually too narrow, so it needn't be nearer the real one than the gap without."], "values": {"sites": {"Rb": {"Vzz_1e21_V_per_m2": -4.54, "asymmetry": 0.11, "isotope": "87Rb", "quadrupole_coupling_size_MHz": 14.7, "highest_NQR_line_MHz": 7.34}, "Li": {"Vzz_1e21_V_per_m2": -0.056, "asymmetry": 0.61, "Vzz_axis": "along b", "isotope": "7Li", "quadrupole_coupling_size_MHz": 0.054, "highest_NQR_line_MHz": 0.028}, "Pb": {"Vzz_1e21_V_per_m2": -30.7, "asymmetry": 0.17}, "S1": {"Vzz_1e21_V_per_m2": -7.28, "asymmetry": 0.56, "isotope": "33S", "quadrupole_coupling_size_MHz": 12.2, "highest_NQR_line_MHz": 6.42}, "S2": {"Vzz_1e21_V_per_m2": 7.85, "asymmetry": 0.14, "isotope": "33S", "quadrupole_coupling_size_MHz": 13.2, "highest_NQR_line_MHz": 6.61}}}, "structure": {"cell": {"a": 14.896, "b": 4.204, "c": 9.006, "beta": 86.95}, "sites": [["Rb", "4i", 0.1754, 0, 0.1913], ["Li", "4i", 0.195, 0, 0.5703], ["Pb", "4i", 0.4504, 0, 0.266], ["S", "4i", 0.1486, 0, 0.8346], ["S", "4i", 0.3602, 0, 0.5239]], "relaxed_in": "r²SCAN+rVV10", "starting_structure": "a calculated one from the Alexandria database"}, "ground_state": {"method": "r²SCAN+rVV10", "program": "dft", "energy_above_hull_meV_per_atom": 21, "magnetic_order": "none"}, "run_times": {"this_property": ["r²SCAN+rVV10 single point with electric field gradients (10 atoms, 144 k-points): 9 s on 16 vCPUs (AMD EPYC)."]}}